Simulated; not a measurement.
{"formula": "Fe2TiSi", "space_group": "Fm-3m", "property": "band gap's change with temperature", "method": {"name": "the non-adiabatic theory of Allen, Heine and Cardona, with r²SCAN's electrons and harmonic phonons from displaced atoms in a supercell, and a learned potential's thermal expansion", "program": "VASP 6.6.1, with our DFT code for the Born charges, the electronic permittivity and the expansion's effect on the gap; UPET 0.3.1 for the learned potentials; phonopy 4.13.0 to test the phonons; and our own scripts for the force constants, the longest polar waves, Fröhlich's estimate and the expansion", "known_error": "In our tests on tetrahedral group IV, III–V and II–VI semiconductors, 12 slopes near 300 K were typically 12% off measurement, mostly too gentle, and 15 zero-point shifts 40% off (most against the values in Miglio et al., arXiv:2011.12765), mostly too large in size, but other crystals may err far more: in LiH the method missed nearly all of the gap's measured fall from 0 to 300 K."}, "notes": ["Each shift, and each change of the cell, is from the static crystal, whose atoms are at rest. A band edge's shift is positive upward in energy. The edges' wave vectors are the ground state's, and a real or warm crystal may order its valleys otherwise. Excitons, spin–orbit coupling and the phonons' anharmonicity are left out.", "The thermal expansion is by the quasi-harmonic approximation to first order, in the learned potential PET-OMAD, on a structure that the potential relaxed and DFT didn't. Its strains are put on the cell that is given, and DFT gives their effect on the gap.", "Such potentials' expansions are typically 10 to 20% off measurement, and sometimes far more.", "The phonons were calculated in one supercell, of 64 atoms and with one wave vector for its electrons, and interpolated to a mesh of 28×28×28, with a correction for longer polar waves.", "Fröhlich's binding, αħω, is what the field of the polar phonons alone would give a carrier at its band edge, and is only for comparison. Its mass is the square of the mean of √m over directions and over the edge's bands, a polar phonon's energy from the edge.", "The gap at 300 K is the ground state's gap plus the shift, so it has that gap's error.", "The remaining notes are on the crystal's structure and ground state.", "In an intermetallic compound, boride, carbide or silicide of a transition metal, the gap in r²SCAN can be too wide as well as too narrow."], "structure": {"cell": {"a": 5.644}, "sites": [["Fe", "8c", 0.25, 0.25, 0.25], ["Ti", "4a", 0, 0, 0], ["Si", "4b", 0.5, 0.5, 0.5]], "relaxed_in": "r²SCAN", "starting_structure": "a calculated one from the Materials Cloud three-dimensional crystals database, as copied in the data set Massive Atomic Diversity"}, "values": {"slope_at_300_K_meV_per_K": -0.19, "zero_point_shift_meV": -67, "shift_at_300_K_meV": -98, "change_from_0_to_300_K_meV": -31, "band_gap_at_300_K_in_r²SCAN_eV": 0.69, "by_vibrations_at_a_fixed_lattice": {"slope_at_300_K_meV_per_K": -0.17, "zero_point_shift_meV": -61, "shift_at_300_K_meV": -88}, "by_thermal_expansion": {"slope_at_300_K_meV_per_K": -0.02, "zero_point_shift_meV": -6, "shift_at_300_K_meV": -10}, "valence_edge_at_a_fixed_lattice": {"at": "Γ", "slope_at_300_K_meV_per_K": 0.06, "zero_point_shift_meV": 22, "shift_at_300_K_meV": 31}, "conduction_edge_at_a_fixed_lattice": {"at": "X", "slope_at_300_K_meV_per_K": -0.11, "zero_point_shift_meV": -39, "shift_at_300_K_meV": -57}, "frohlich_coupling": {"hole": 0.22, "electron": 0.42}, "frohlich_binding_meV": {"hole": 12, "electron": 23}, "frohlich_mass_m_e": {"hole": 0.57, "electron": 2.1}, "mean_electronic_permittivity": 25.5, "mean_static_permittivity": 48.6, "mean_polar_phonon_meV": 55, "mean_phonon_meV": 37, "rms_displacement_along_one_axis_pm": {"Si": {"0 K": 4.3, "300 K": 5.7}, "Ti": {"0 K": 3.6, "300 K": 5.1}, "Fe": {"0 K": 3.4, "300 K": 5.0}}, "volume_change_in_a_learned_potential_percent": {"0 K": 0.56, "300 K": 0.95}}, "measured": ["Measured on Fe2TiSi (full Heusler L2_1, Fm-3m): band gap 0.4 eV (film, 300 K, optical absorption)."], "ground_state": {"method": "r²SCAN", "program": "our DFT code", "energy_above_hull_meV_per_atom": 0, "band_gap_eV": 0.79, "magnetic_order": "none"}, "notes_on_the_results": {"notes": ["A second learned potential, PET-MAD, gives its own expansion, likewise of a structure that it relaxed, which moves the gap by −5 meV at 0 K and −8 meV at 300 K, with a slope of −0.019 meV/K.", "Halving that mesh moves the shifts at 0 and 300 K by 1 and 1 meV, and the slope by 0.00 meV/K.", "In VASP's runs for the vibrations, the gap between the wave vectors of the ground state's edges is 0.78 eV before any shift."]}, "run_times": {"this_property": ["Our DFT code, r²SCAN single point, 8 runs (4 atoms): from 4 s to 5 s (both of those: 1,024 k-points) on 4 vCPUs (AMD EPYC), summing to 36 s.", "Our DFT code, r²SCAN DFPT permittivity and Born charges with their ground state (4 atoms, 8×8×8 k-mesh, further k-points of its own for the field's response): 12 s on 4 vCPUs (AMD EPYC).", "The learned potential PET-OMAD, relaxation, and quasi-harmonic phonons in supercells (4-atom unit cell): 47 s on 4 vCPUs (Intel Xeon).", "Our DFT code, r²SCAN single point with band energies, 7 runs (4 atoms, 8×8×8 k-mesh, bands at 32 k-points): 4 to 5 s each on 4 vCPUs (AMD EPYC), summing to 31 s.", "The learned potential PET-MAD, relaxation, and quasi-harmonic phonons in supercells (4-atom unit cell): 53 s on 4 vCPUs (Intel Xeon)."]}}